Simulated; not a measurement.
{"formula": "BaSe", "space_group": "Fm-3m", "property": "barrier to an ion's migration", "of": {"ion": "Ba", "charge": 2, "mechanism": "interstitial", "path": "the easiest"}, "method": {"name": "HSE06 in a supercell, on paths from nudged elastic bands in the learned potential PET-MAD", "program": "The DFT code, with UPET 0.3.1 and ASE 3.30 for the paths", "known_error": "In our tests on 21 barriers of charged defects in insulators, nearly all of them vacancies, HSE06 missed the measured one by 0.16 eV on average and was too low in 17, where r²SCAN missed by 0.13 eV."}, "notes": ["The barrier is the least energy, above the lowest form of one isolated interstitial, at which the hops that were found join into an endless path. The energy to make the interstitial, its binding to other defects, and zero-point motion are left out.", "HSE06 samples the supercell's whole zone with one special k-point.", "The search follows a limited number of forms and hops, and can miss a lower path.", "Fixed settings of the search for hops, unless a run says otherwise: BFGS relaxes the defect's forms to 0.015 eV/Å or for 150 steps, whichever comes first. Each hop is first relaxed halfway along, in up to 5 of the roomiest ways past the atoms in between. Only hops that may bear on a barrier, and a few more, get a band, by one of those ways. Another way gets one only if its middle lies below that band's top, so a lower way can be missed. A band starts with 5 to 9 images between its ends, and has springs of 1 eV/Å² and the improved tangent. FIRE moves it to 0.3 eV/Å or for 25 steps, and then, with its top image climbing and looser limits for the others, to 0.04 eV/Å or for 80 steps. A band that passes a resting place is split there. A top image that hasn't settled is then moved on its own, by BFGS. A hop is given up if its ends relax to other places, if over 0.12 eV/Å is left on its top image, or if an atom jumps over 2.2 Å between images. In a larger cell BFGS relaxes each form and saddle to 0.01 eV/Å or for 110 steps, with a saddle kept from moving along its unstable mode, or along its band if none is found. It counts as lost there if its fastest atom's distance to one of its 4 nearest neighbours changes by over 0.3 Å. Any band still running 120 minutes into the search is stopped, and so is any relaxation at 180 minutes.", "Fixed settings of the denser bands in PET-MAD: up to 12 hops that still have no saddle, and may decide the easiest path or the barrier that was asked for, get such bands from two starts, and keep the lower. Those have 7 to 35 images between their ends, whatever number the run has set, and springs of 5 eV/Å². FIRE moves them whole for up to 250 steps, and only then do their top images climb, by BFGS. They are given up 220 minutes into the search, and in this potential the search's other two limits on time are 180 minutes longer than usual.", "Fixed settings of DFT's correction of a hop: it takes up to 10 quasi-Newton steps, which start from the potential's force constants and move no atom over 0.2 Å. They end once the next is predicted to change the energy by under 0.02 eV, or 0.06 after the last that is allowed, and that change is added. A saddle whose first forces reach 0.15 eV/Å (rms) is also tested by a step off it, if any step is left. HSE06 takes its own such steps after the semilocal functional's, from that one's geometry and force constants wherever it has settled the cell.", "The remaining notes are on the crystal's structure and ground state.", "The gap in r²SCAN+rVV10 is typically 20 to 30% too narrow, by our tests."], "caution": "Some of these results are doubtful; see the notes after them.", "values": {"barrier_eV": 0.88, "path_crosses_the_crystal": "in all three directions", "hops_calculated_in_DFT": [{"between": "two like interstitial sites", "atoms_move_by_Å": [2.86, 2.86], "saddle_above_the_lowest_form_eV": 0.88}, {"between": "two like interstitial sites", "length_Å": 3.29, "direction": "along ⟨100⟩", "saddle_above_the_lowest_form_eV": 1.06}, {"between": "two like interstitial sites", "atoms_move_by_Å": [2.87, 2.86], "saddle_above_the_lowest_form_eV": 1.1}], "neighbours_of_the_ion_that_moves_farthest": {"at_the_limiting_saddle": "3 Se at 2.96 Å and 4 Ba at 3.45 to 3.65 Å", "nearest_other_atom_there": "Se at 3.64 Å", "nearest_Se_there_had_they_not_moved": "2.71 Å"}, "by_the_learned_potential_alone": {"barrier_without_size_correction_eV": 0.92, "energies_along_the_limiting_hop_without_size_correction_eV": [0.0, 0.19, 0.67, 0.92, 0.58, 0.14, 0.0], "limiting_hop_bows_by_Å": 0.0}}, "structure": {"cell": {"a": 6.609}, "sites": [["Ba", "4a", 0, 0, 0], ["Se", "4b", 0.5, 0.5, 0.5]], "relaxed_in": "r²SCAN+rVV10", "starting_structure": "a measured one from the Crystallography Open Database"}, "ground_state": {"method": "r²SCAN+rVV10", "program": "dft", "energy_above_hull_meV_per_atom": 0, "magnetic_order": "none"}, "notes_on_the_results": {"notes": ["The supercell has 54 atoms and repeats every 14.0 Å, with the crystal's lattice held. The interstitial is made by adding Ba²⁺, against a uniform background charge, so no polaron goes with it. The lattice is r²SCAN+rVV10's, and HSE06's own could give another barrier. Nothing is added to HSE06 for the dispersion forces that the ground state's method has. The potential has no notion of charge, so its own energies may be those of another charge.", "The potential's own figures, the hops' lengths and the neighbours at the saddle come from structures that the learned potential PET-MAD relaxed and DFT didn't. The potential was trained on r²SCAN, and has no notion of charge.", "As the potential relaxes it in this supercell, without DFT, the interstitial is at (0.25, 0.25, 0.25), with 4 Se at 2.96 Å and 4 Ba at 3.31 Å.", "For the lowest interstitial, the limiting saddle and 1 of the other saddles, DFT's energy is that of a structure which the potential relaxed and DFT didn't, since DFT's forces on it were already small.", "The barrier isn't corrected for the strain between the defect and its periodic copies, which is often worth 0.1 eV. The potential's correction, from a cell of 324 atoms (24.3 Å), wasn't applied, since its energies shift there against each other by up to 0.27 eV, which is more than strain would explain, so the cell's size may matter more than usual. With the larger cell's energies, the potential's own barrier would go from 0.92 to 0.81 eV. No elastic band was run there, and its forms and saddles were only relaxed again, so one of them may have turned into another.", "For comparison, r²SCAN+rVV10 by the DFT code puts the limiting saddle 0.94 eV above the same form of the interstitial, in the same supercell, where HSE06 has 0.88. r²SCAN+rVV10's forces were already small for the interstitial and the saddle, which it left as the potential had relaxed them.", "On the interstitial and the saddle as the potential had relaxed them, HSE06 found forces of 0.05 and 0.05 eV/Å (rms), for which the change from relaxing, under 0.02 eV, was only estimated.", "Of 5 candidate hops, the potential has a finished band for 3. The search dropped 1 of the 5 beforehand, for lying over about 5 eV halfway or for sliding to another resting place. Those with no finished band include one in which 2 atoms move, by 2.86 and 2.86 Å, whose roughly relaxed middle lies at 1.90 eV.", "In the supercell the potential has 0.92 eV for the saddle that limits its own easiest path, and on the same structures, with no atom moved, a second potential, PET-OMat, has 0.89 eV."]}, "run_times": {"this_property": ["HSE06 single point, 5 runs: from 5 s (2 atoms, 4×4×4 k-mesh) to 2.6 min (55 atoms, 1 k-point, charged cell) on 16 vCPUs (Intel Xeon), summing to 8.8 min.", "r²SCAN+rVV10 single point, 6 runs: from 4 s (2 atoms, 4×4×4 k-mesh) to 54 s (55 atoms, 1 k-point, charged cell) on 4 vCPUs (Intel Xeon), summing to 4.3 min.", "The learned potential PET-MAD, relaxations and nudged elastic bands for an interstitial's hops, then single points of the smaller cell in PET-OMat (55 atoms, at least 3 paths, minima and saddles relaxed again with 325 atoms): 2.3 min on 16 vCPUs (AMD EPYC).", "The learned potential PET-MAD, finite-difference Hessian to precondition DFT's steps, 4 runs (55 atoms): 25 to 47 s each on 4 vCPUs (AMD EPYC), summing to 2.1 min.", "Together these used 3.4 vCPU-hours."]}}